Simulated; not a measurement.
{"formula": "CoZn5", "space_group": "P-62m", "property": "magnetic ground state among collinear orders", "method": {"name": "r²SCAN", "program": "dft", "known_error": "On metals of V to Ni other than oxides and halides in our tests, it told rightly whether a magnet has a net moment or is an antiferromagnet in 82 of 96, made strong magnets' net moments 14% too large on average, and gave moments to 13 of 22 that have no magnetic order. Its competing phases and elements may have used any of our builds. Put on one zero, their energies agreed within 0.13 meV per atom in nine of ten, but about one magnetic run in fifty ended in another state."}, "notes": ["The moments are spins alone, and a site's is that within a sphere whose radius is about 0.4 of its atom's shortest bond.", "r²SCAN puts the magnetic metals Cr, Fe and Co too low in energy beside many of their compounds, so one that has been made can seem unstable, most of all where that element is among its competing phases.", "Plain r²SCAN's moments in the antiferromagnetic metals that we tested were about right where the measured ones are large, but 1 to 2 μB too high where those are about 2 μB or less. Plain r²SCAN also gives moments, small or large, to many metals that have no magnetic order."], "caution": "Some of these results are doubtful; see the notes after them.", "values": {"magnetic_order": "antiferromagnetic", "kind_of_order_is_decided_in_this_method": true, "net_moment_μB_per_formula_unit": 0.0, "site_moments_μB": {"Co": [1.3, -1.3]}, "list_of_orders": [{"order": "the ground state's order (spins opposed in all of the Co–Co pairs at 4.20 Å and none at 4.65 Å)", "energy_meV_per_magnetic_atom": -68}, {"order": "spins opposed in all of the Co–Co pairs at 4.20 Å and 2/3 at 4.65 Å", "energy_meV_per_magnetic_atom": -51}, {"order": "spins opposed in all of the Co–Co pairs at 4.20 Å and 1/3 at 4.65 Å", "energy_meV_per_magnetic_atom": -40}, {"order": "spins opposed in none of the Co–Co pairs at 4.20 Å and 2/3 at 4.65 Å", "energy_meV_per_magnetic_atom": -27}, {"order": "parallel spins", "energy_meV_per_magnetic_atom": 0}]}, "structure": {"cell": {"a": 4.653, "c": 4.191}, "sites": [["Co", "1a", 0, 0, 0], ["Zn", "2c", "1/3", "2/3", 0], ["Zn", "3g", 0.3254, 0, 0.5]], "relaxed_in": "r²SCAN", "starting_structure": "a calculated one from the Alexandria database"}, "ground_state": {"method": "r²SCAN", "program": "dft", "energy_above_hull_meV_per_atom": 83}, "notes_on_the_results": {"notes": ["By their coarse meshes of k-points, the list's energies can be several meV off.", "Another structure of this formula, one from Alexandria in space group Cmmm, lies 18 meV per atom below the crystal.", "Spins are opposed in all of the Co–Co pairs at 4.19 Å and in none at 4.65 Å. The spins form alternating (001) layers, 4.2 Å apart.", "This is the lowest state found from six collinear starts. The list's distances and energies, per Co, are from rougher runs with fewer k-points, on the structure relaxed from parallel spins. With the two compared states relaxed and with the full k-points, this state lies 60 meV per Co below parallel spins. The list leaves out the state without moments, which lies at +53."]}}